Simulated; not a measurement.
{"formula": "CaGa2O4", "space_group": "Ama2", "property": "phonon spectrum", "method": {"name": "harmonic phonons by finite displacements in r²SCAN", "program": "Our DFT code for the forces and phonopy 4.13 for the interpolation, with our own scripts for the force constants and sums", "known_error": "In our tests of r²SCAN, 11 of 136 crystals with a measured structure had an imaginary mode, and in 7 crystals whose lowest mode was at 20i to 73i cm⁻¹, VASP's lay within 9 cm⁻¹ of it."}, "notes": ["The force constants are from frozen waves at 6 distinct wavevectors, on a superlattice that is at least 10 Å across.", "The LO–TO splitting is from Born charges and ε∞ found by perturbation theory in our DFT code with r²SCAN.", "The optical frequencies at Γ are without the shift of the longitudinal modes.", "The zone's boundary is listed only where a wave doubles the cell.", "The dispersion's lines are in the reciprocal axes of the conventional cell, and run from Γ up to the wave that doubles the primitive cell. A point with * is interpolated, which is least sure for the lowest branches, and can make a real mode imaginary. At ζ = 0 the longitudinal modes have their shift for that direction.", "A negative frequency is an imaginary one.", "Wavevectors q are in the reciprocal axes of the conventional cell. After ≡ comes the shortest equivalent one.", "The remaining notes are on the crystal's structure and ground state.", "The gap in r²SCAN is typically 20 to 30% too narrow, by our tests."], "caution": "Some of these results are doubtful; see the notes after them.", "values": {"has_imaginary_modes": true, "most_imaginary_frequency_cm-1": -52, "most_imaginary_at": "Γ", "highest_frequency_cm-1": 785, "optical_frequencies_at_gamma_cm-1": [-52, 38, 107, 136, 142, 150, 171, 180, 189, 192, 196, 199, 199, 234, 245, 265, 275, 280, 283, 288, 290, 294, 340, 438, 459, 460, 466, 542, 557, 574, 606, 658, 666, 678, 679, 686, 742, 759, 772], "highest_longitudinal_frequency_at_gamma_cm-1": 775, "frequencies_at_zone_boundary_cm-1": {"q = (1/2, 0, 0)": [-14, -14, 63, 63, 90, 90, 114, 114, 159, 159, 182, 182, 199, 199, 214, 214, 243, 243, 274, 274, 286, 286, 293, 293, 340, 340, 448, 448, 464, 464, 557, 557, 603, 603, 671, 671, 677, 677, 741, 741, 773, 773], "q = (0, 0, 1) ≡ (0, 1, 0)": [30, 41, 74, 90, 119, 123, 128, 138, 148, 166, 168, 182, 184, 190, 196, 200, 227, 237, 252, 253, 261, 273, 290, 328, 344, 348, 432, 472, 476, 485, 533, 574, 579, 642, 659, 665, 670, 678, 709, 747, 768, 785], "q = (0, 1/2, 1/2)": [45, 76, 106, 108, 113, 123, 130, 137, 140, 141, 156, 158, 169, 189, 191, 201, 237, 237, 242, 265, 272, 276, 285, 315, 321, 357, 448, 460, 470, 484, 556, 569, 598, 624, 655, 661, 674, 680, 727, 758, 759, 774], "q = (1/2, 0, 1) ≡ (1/2, 1, 0)": [46, 46, 89, 89, 120, 120, 128, 128, 155, 155, 165, 165, 193, 193, 213, 213, 223, 223, 237, 237, 279, 279, 306, 306, 350, 350, 451, 451, 480, 480, 554, 554, 612, 612, 665, 665, 672, 672, 724, 724, 781, 781], "q = (1/2, 1/2, 1/2)": [52, 71, 102, 109, 113, 118, 141, 144, 146, 150, 153, 159, 176, 177, 186, 197, 224, 233, 249, 262, 263, 279, 302, 318, 332, 347, 447, 456, 470, 481, 569, 570, 600, 611, 660, 665, 671, 677, 735, 738, 772, 773]}, "dispersion_cm-1": {"(ζ, 0, 0)": {"ζ = 0": [-23, 0, 0, 0, 38, 107, 136, 142, 150, 180, 189, 190, 192, 196, 199, 210, 234, 245, 275, 280, 283, 288, 289, 294, 340, 341, 438, 459, 460, 466, 542, 574, 598, 606, 666, 672, 678, 679, 739, 742, 772, 774], "ζ = 5/24*": [-27, 17, 32, 46, 47, 95, 135, 150, 151, 160, 177, 191, 194, 203, 209, 212, 235, 245, 273, 278, 286, 287, 291, 293, 340, 341, 440, 456, 461, 466, 545, 570, 600, 606, 667, 673, 677, 679, 739, 742, 772, 774], "ζ = 1/4*": [-26, 17, 37, 51, 56, 91, 133, 146, 153, 157, 177, 191, 192, 205, 208, 214, 236, 245, 273, 278, 286, 287, 292, 292, 340, 341, 441, 455, 462, 466, 547, 568, 600, 605, 667, 673, 676, 679, 740, 742, 772, 774], "ζ = 1/2": [-14, -14, 63, 63, 90, 90, 114, 114, 159, 159, 182, 182, 199, 199, 214, 214, 243, 243, 274, 274, 286, 286, 293, 293, 340, 340, 448, 448, 464, 464, 557, 557, 603, 603, 671, 671, 677, 677, 741, 741, 773, 773]}, "(0, ζ, 0)": {"ζ = 0": [-52, 0, 0, 0, 46, 107, 142, 147, 150, 171, 181, 189, 192, 199, 199, 223, 234, 245, 265, 275, 280, 284, 288, 290, 331, 363, 438, 460, 466, 472, 542, 557, 574, 648, 658, 666, 678, 686, 712, 759, 772, 775], "ζ = 1/2*": [40, 51, 57, 103, 105, 119, 126, 132, 152, 163, 170, 176, 182, 193, 201, 217, 223, 234, 254, 257, 272, 282, 295, 311, 339, 355, 435, 467, 469, 481, 538, 568, 573, 644, 656, 668, 674, 682, 710, 750, 772, 782], "ζ = 1": [30, 41, 74, 90, 119, 123, 128, 138, 148, 166, 168, 182, 184, 190, 196, 200, 227, 237, 252, 253, 261, 273, 290, 328, 344, 348, 432, 472, 476, 485, 533, 574, 579, 642, 659, 665, 670, 678, 709, 747, 768, 785]}, "(0, 0, ζ)": {"ζ = 0": [-52, 0, 0, 0, 38, 107, 136, 142, 164, 171, 180, 190, 192, 196, 199, 211, 245, 250, 265, 275, 280, 283, 289, 290, 294, 340, 447, 459, 460, 502, 542, 557, 602, 606, 658, 666, 679, 686, 742, 759, 761, 772], "ζ = 1/2*": [11, 59, 84, 86, 102, 125, 126, 128, 142, 149, 160, 178, 180, 189, 192, 204, 233, 236, 248, 258, 274, 285, 292, 299, 331, 349, 450, 457, 472, 486, 551, 573, 594, 629, 656, 660, 672, 680, 735, 752, 761, 772], "ζ = 1": [30, 41, 74, 90, 119, 123, 128, 138, 148, 166, 168, 182, 184, 190, 196, 200, 227, 237, 252, 253, 261, 273, 290, 328, 344, 348, 432, 472, 476, 485, 533, 574, 579, 642, 659, 665, 670, 678, 709, 747, 768, 785]}}, "density_of_states": {"bin_width_cm-1": 40, "percent_of_modes": [2, 4, 7, 11, 10, 8, 7, 7, 5, 0, 0, 8, 1, 2, 4, 3, 9, 1, 4, 5], "percent_imaginary": 0.5}, "mean_frequency_cm-1": null, "zero_point_energy_meV_per_atom": null, "vibrational_entropy_J_per_K_mol_atoms": null, "isochoric_heat_capacity_J_per_K_mol_atoms": null}, "structure": {"cell": {"a": 8.401, "b": 8.631, "c": 5.279}, "sites": [["Ca", "4b", 0.25, 0.0184, 0], ["Ga", "8c", 0.0525, 0.1807, 0.4501], ["O", "4a", 0, 0, 0.2836], ["O", "4b", 0.25, 0.2362, 0.323], ["O", "8c", 0.0662, 0.1675, 0.7941]], "relaxed_in": "r²SCAN", "starting_structure": "a calculated one from the Open Quantum Materials Database"}, "ground_state": {"method": "r²SCAN", "program": "our DFT code", "energy_above_hull_meV_per_atom": 53, "magnetic_order": "none"}, "notes_on_the_results": {"notes": ["There are imaginary modes at 2 of the 6 wavevectors that were calculated. The lowest calculated mode is 52i cm⁻¹ at Γ. It has 63% of its kinetic energy on O and 31% on Ga. O moves furthest. So the crystal would distort at 0 K, unless zero-point motion prevents it. Heat can make such a structure stable, which harmonic phonons can't show.", "The sums over the modes don't count as values, since they need every mode to be real. With every imaginary mode, which is 0.5% of all, taken as a real one of the same size, the sums over the zone give a mean frequency of 354 cm⁻¹, a zero-point energy of 65.8 meV per atom, and at 298 K an entropy of 21.6 and a heat capacity of 19.0 J/(K·mol of atoms). The lowest gap in the spectrum runs from 363 to 432 cm⁻¹.", "The remaining notes are on the crystal's structure and ground state.", "The crystal lies 53 meV per atom above another structure of this formula, a measured one (COD 2002270) in space group Pna2_1."]}, "run_times": {"this_property": ["Our DFT code, r²SCAN single point (14 atoms, 128 k-points): 22 s on 4 vCPUs (AMD EPYC).", "Our DFT code, r²SCAN single point, 102 runs: from 8 s (14 atoms, 128 k-points) to 22 s (28 atoms, 64 k-points) on 16 vCPUs (AMD EPYC), summing to 27 min.", "Our DFT code, r²SCAN DFPT permittivity and Born charges with their ground state (14 atoms, 48 k-points, further k-points of its own for the field's response): 16 s on 16 vCPUs (AMD EPYC).", "phonopy, phonon spectrum and thermal properties from given force constants (14 atoms): 6 s on 4 vCPUs (Intel Xeon).", "phonopy, phonon density of states from given force constants (14 atoms): 3 s on 4 vCPUs (Intel Xeon).", "phonopy, phonon dispersion from given force constants (14 atoms): 3 s on 4 vCPUs (Intel Xeon).", "Together these used 7.2 vCPU-hours."]}}